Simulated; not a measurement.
{"material": "amorphous Sb₂₅Te₃₈Se₃₇", "nominal_atomic_percent": {"Sb": 25.0, "Se": 37.0, "Te": 38.0}, "how_its_cells_were_made": "A learned potential (a NEP) cooled 6 melts of about 100 atoms (starting temperature 1200 K) at 0.7 K/ps, under 0.3 GPa, and another, PET-MAD, annealed them. VASP, in r²SCAN+rVV10 without spin, then relaxed each glass's atoms and volume at 0 K. The melts were cooled under a load, which was chosen to bring six trial glasses near their measured densities. So fast a quench leaves more disorder than a real glass has, and the composition may really crystallise or unmix.", "cell": "Number 5 of 6. One cell's values scatter about the glass's.", "atoms_in_the_cell": {"Sb": 24, "Se": 36, "Te": 37}, "structure": {"method": "A learned potential's quench, last relaxed in r²SCAN+rVV10 by our DFT code.", "cubic_cell_side_angstrom": 14.749, "positions_angstrom": {"Sb": [[1.33, 7.53, 12.1], [2.34, 5.68, 7.88], [7.55, 1.54, 0.96], [12.93, 6.65, 9.38], [8.83, 6.81, 7.04], [11.29, 2.0, 4.24], [14.45, 8.55, 5.22], [9.58, 13.66, 2.35], [8.44, 9.55, 14.73], [9.14, 12.86, 13.05], [11.84, 10.23, 11.52], [11.21, 7.4, 3.35], [14.38, 11.02, 8.82], [3.55, 7.91, 4.84], [4.37, 3.6, 0.33], [12.96, 11.3, 3.02], [6.51, 3.8, 5.48], [7.26, 7.83, 3.54], [10.25, 10.35, 5.95], [1.34, 6.35, 1.1], [2.93, 9.86, 0.28], [11.82, 2.95, 8.27], [7.9, 3.76, 12.78], [4.2, 1.28, 7.09]], "Se": [[12.18, 7.39, 5.82], [13.76, 8.66, 2.66], [5.27, 6.1, 3.98], [8.23, 10.44, 12.3], [10.26, 4.77, 9.42], [11.94, 10.0, 8.93], [12.79, 11.2, 5.65], [2.0, 5.43, 13.49], [10.82, 3.86, 6.03], [8.46, 4.41, 0.57], [9.91, 9.94, 3.42], [13.63, 11.75, 14.62], [11.32, 12.81, 11.61], [6.9, 5.17, 7.71], [4.0, 7.57, 7.41], [12.88, 14.22, 3.28], [2.56, 4.18, 2.18], [9.0, 5.91, 4.1], [10.18, 11.48, 0.33], [14.04, 13.68, 8.78], [8.87, 1.2, 3.73], [3.51, 5.53, 10.25], [3.97, 3.68, 6.06], [0.58, 8.77, 14.29], [8.67, 8.44, 9.25], [5.5, 2.38, 2.33], [7.2, 13.65, 1.26], [3.55, 7.7, 1.61], [6.2, 1.85, 13.44], [6.62, 1.17, 6.33], [4.36, 8.67, 13.18], [13.98, 4.33, 8.77], [7.31, 8.73, 5.98], [14.08, 3.27, 12.27], [13.52, 6.88, 11.91], [14.43, 10.57, 11.36]], "Te": [[2.56, 1.03, 13.66], [14.47, 1.52, 6.49], [10.08, 13.35, 8.72], [12.62, 4.66, 3.2], [0.48, 14.62, 10.83], [2.86, 0.56, 3.95], [12.85, 1.19, 11.56], [10.69, 0.44, 0.14], [1.29, 6.18, 4.7], [10.21, 6.25, 12.25], [5.19, 10.11, 11.21], [1.14, 11.36, 3.17], [1.59, 13.2, 5.17], [3.64, 13.44, 9.92], [2.76, 3.11, 10.71], [13.37, 14.29, 0.51], [0.68, 2.42, 4.1], [9.49, 1.65, 11.59], [7.8, 7.05, 11.18], [7.51, 13.44, 9.76], [5.5, 10.48, 2.76], [5.85, 12.77, 4.23], [12.96, 4.85, 0.51], [4.68, 12.0, 6.67], [8.29, 3.08, 9.47], [10.74, 7.85, 14.55], [9.24, 13.05, 6.04], [6.75, 11.16, 8.37], [1.22, 12.26, 13.53], [1.96, 13.88, 1.0], [5.01, 1.79, 9.83], [4.12, 13.51, 12.66], [2.89, 10.73, 9.68], [14.71, 2.69, 14.73], [0.52, 7.88, 8.45], [12.21, 14.56, 5.95], [6.4, 5.87, 0.21]]}}, "density": {"method": "The volume that VASP's r²SCAN+rVV10 gave after the learned potential's quench.", "known_error": "It was about 4% under the measured density in 32 chalcogenide glasses and films.", "g_per_cm3": 5.43}, "thermal_conductivity": {"method": "Calculated by the harmonic theory of Allen and Feldman, in r²SCAN+rVV10 without spin, by our plane-wave PAW DFT code. That relaxed the cell's atoms again at its volume, to 0.003 eV/Å, and found its force constants by perturbation theory, at 300 eV and Γ. They were interpolated to 4×4×4 wavevectors. The long-ranged forces of the Born charges are left out in this cell, where the filled and empty levels at that k-point, which may be a defect's, lie within 0.5 eV, and the levels there are smeared by 0.05 eV. A mode's diffusivity sums its couplings to the others by the heat flux, and we gave that sum's delta function a Gaussian's standard deviation of 0.29 meV, which is four spacings of the lower half of the modes. The modes have Bose–Einstein statistics, and the structure is frozen at every temperature. Anharmonicity, the long free paths of sound waves, any electrons' heat and a film's interfaces are left out.", "known_error": "It usually reads low, and it failed its check on changes. For about 35 chalcogenide glasses and films at room temperature, it gave a median of about 0.75 of the measured value, and 0.6 to 1.15 for eight in ten. Most bulk selenides read about 0.7, as did Ge₂Sb₂Te₅, the best-measured film, while one laboratory's films and two Te-rich glasses mostly read high. It followed the changes among bulk Ge–Ga–Se glasses, but among like tellurides it did worse than assuming none. Other temperatures are unchecked, and many such glasses soften or crystallise below 600 K.", "at_300_k_w_per_m_k": 0.144, "along_x_y_and_z_at_300_k_w_per_m_k": [0.139, 0.15, 0.142], "by_temperature_w_per_m_k": {"100 K": 0.134, "150 K": 0.14, "200 K": 0.142, "250 K": 0.143, "300 K": 0.144, "400 K": 0.144, "500 K": 0.145, "600 K": 0.145}}, "run_times": ["r²SCAN+rVV10 relaxation, perturbation theory and Allen–Feldman sums in our DFT code (97 atoms): 1,209 s on 16 vCPUs (AMD EPYC)."]}